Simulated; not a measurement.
{"formula": "Ca2PdAu3", "space_group": "Pmm2", "property": "orbital make-up of the electronic states", "method": {"name": "r²SCAN, with Löwdin's projections of the states", "program": "our DFT code", "known_error": "In our tests on 61 crystals, our DFT code and VASP agreed within 0.05 eV on a centre and 1 point on a share nine times in ten, but another choice of orbitals often changes a share by 10 to 60% of itself, and typically moves a centre by 0.1 eV, or by 0.3 for an early metal's d and 0.7 for a metal's p."}, "notes": ["Our DFT code projects the states on free atoms' orbitals, made orthogonal by Löwdin's method, and our own script averages over energy, so counts and shares are approximate.", "A shell's centre is the mean energy of the middle 80% of its filled states, over all its element's atoms, and its marks are the means around their 10% and 90% points. Its count includes its share of the bonds, so a formally empty shell has one too.", "Energies are from the Fermi level, and states are counted down to −12 eV. A shell may have gaps between its marks, so its centre is a mean and needn't be a level. Weight in a distant band can pull a mark far out, and the centre too.", "Densities of states are of both spins, and are converged to about 5%, except beside narrow peaks and in dips. Those at the Fermi level are averaged over about 0.1 eV, so beside a steep edge they take in its tail.", "The empty d shell of Ca is projected on for the shares, and not for the counts.", "The d shell of Ca is wide enough to take in part of the neighbours' states, so its weight at the Fermi level can be too high.", "These states are calculated without spin–orbit coupling, which would split Au 5d."], "caution": "Some of these results are doubtful; see the notes after them.", "values": {"filled_shells": {"Pd 4d": {"electrons_per_atom": 9.6, "centre_eV": -2.33, "lower_mark_eV": -4.5, "upper_mark_eV": -1.3}, "Au 5d": {"electrons_per_atom": 9.8, "centre_eV": -4.45, "lower_mark_eV": -5.7, "upper_mark_eV": -2.8}}, "states_at_the_fermi_level_per_eV_per_atom": 0.32, "mean_states_per_eV_per_atom_in_ranges_from_the_fermi_level": {"−1.5 to 0 eV": 0.4, "−0.3 to 0 eV": 0.31, "0 to 0.3 eV": 0.34, "0 to 1.5 eV": 0.47}, "shares_at_the_fermi_level_percent": {"Ca 3d": 26, "Pd 4d": 11, "Au 5d": 9, "the rest": 55}, "states_at_the_fermi_level_per_eV_per_atom_of_its_element": {"Ca 3d": 0.24, "Pd 4d": 0.21, "Au 5d": 0.054}}, "structure": {"cell": {"a": 3.561, "b": 4.61, "c": 8.079}, "sites": [["Ca", "1a", 0, 0, 0], ["Ca", "1b", 0, 0.5, 0.4856], ["Pd", "1c", 0.5, 0, 0.3245], ["Au", "1c", 0.5, 0, 0.6517], ["Au", "1d", 0.5, 0.5, 0.162], ["Au", "1d", 0.5, 0.5, 0.8272]], "relaxed_in": "r²SCAN", "starting_structure": "a calculated one from the Alexandria database"}, "ground_state": {"method": "r²SCAN", "program": "our DFT code", "energy_above_hull_meV_per_atom": 55, "magnetic_order": "none"}, "notes_on_the_results": {"notes": ["Within 1.5 eV of the Fermi level the density of states, per eV and atom and averaged over about 0.1 eV, is highest (0.72) at −1.25 eV. It stays above half of that from −1.43 to −0.78 eV. Within 1.5 eV of the Fermi level it is lowest (0.22) at the lower end of that range.", "The rest of the states lies in shells that aren't named, such as most elements' outer s, or in no orbital, as between the atoms. At the Fermi level it is so large that the named shells are a poor description. Most metals' empty p shells aren't projected on, so their neighbours' counts and shares take in part of that weight."]}, "run_times": {"this_property": ["Our DFT code, r²SCAN single point with density of states, 2 runs (6 atoms, 400 k-points, 2,016-point k-mesh for the density of states): 29 to 32 s each on 16 vCPUs (AMD EPYC).", "Of these, the runs added for the analysis of the shells (methods run: r²SCAN) used 8.5 vCPU-minutes.", "Of these, the runs added for the analysis of the Fermi level (methods run: r²SCAN) used 7.7 vCPU-minutes.", "A calculation may also rest on runs that weren't added for it."]}}